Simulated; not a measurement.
{"formula": "PdGe", "space_group": "Pnma", "property": "a calculation that gave no result", "of": {"calculation": "a search for hops in a learned potential", "settings": {"ion": "Ge", "by": "vacancy"}}, "method": {"name": "a search for hops in a learned potential, for the crystal as relaxed in r²SCAN", "program": "UPET 0.3.1, and the DFT code"}, "structure": {"cell": {"a": 5.764, "b": 3.572, "c": 6.27}, "sites": [["Pd", "4c", 0.0032, 0.25, 0.191], ["Ge", "4c", 0.1853, 0.25, 0.5786]], "relaxed_in": "r²SCAN", "starting_structure": "a measured one from the Crystallography Open Database"}, "ground_state": {"method": "r²SCAN", "program": "dft", "energy_above_hull_meV_per_atom": 0, "magnetic_order": "none"}, "notes_on_the_results": {"notes": ["No barrier is given for Ge by vacancies, since the lowest path that was found between Ge's own sites needs a hop of 2.95 Å, while Pd's lie 2.49 Å from them, so that a cycle of jumps through those, which isn't tried, may be lower. So DFT had no sound path to calculate. The search ran in the learned potential PET-MAD, in a supercell of 48 atoms that repeats every 8.5 Å, with the crystal's lattice held. The vacancy and its saddles were then relaxed again in a cell of 288 atoms (16.5 Å), whose energies are given. Energies are counted from the vacancy's lowest form. The lowest hops are one of 2.95 Å, with its saddle at 1.00 eV; one of 3.57 Å along b, at 1.02 eV; one of 3.68 Å, at 1.22 eV; one of 3.60 Å in the ac plane, at 1.58 eV. Of 7 candidate hops, 4 were followed to a saddle. As the potential relaxes them, without DFT, the hops that it followed to a saddle cross the crystal along b at 1.00 eV, which fails a check and may be far off. That figure doesn't count as a value. Every barrier, place, length and energy here, but the perfect crystal's, comes from structures that the learned potential relaxed and DFT didn't. Within one search, any second potential only recalculates the energies, with no atom moved, and its figures aren't given here."]}, "run_times": {"this_calculation": ["The learned potential PET-MAD, relaxations and nudged elastic bands for a vacancy's hops, then single points of the smaller cell in PET-OMat (47 atoms, at least 4 paths, minima and saddles relaxed again with 287 atoms): 2.0 min on 16 vCPUs (Intel Xeon)."]}}